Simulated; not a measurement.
{"material": "amorphous Zr₆₃Bi₂₆Nb₆Ta₅ oxide", "family": "optical oxide films and glasses", "design": {"base": "Zr", "second": "Bi", "second_percent": 26, "third": "Nb", "third_percent": 6, "fourth": "Ta", "fourth_percent": 5}, "nominal_atomic_percent": {"Bi": 8.89, "Nb": 2.05, "O": 65.81, "Ta": 1.71, "Zr": 21.54}, "method": "One cell of this glass, which learned potentials quenched from the melt and DFT then relaxed. One cell's values scatter about the glass's. Springs kept the hot anions from pairing. So fast a quench leaves more disorder than a real glass has, and the composition may really crystallise or unmix. VASP then calculated the cells in r²SCAN+rVV10 at one k-point, without spin. A cell counts as relaxed if no force is over 0.15 eV/Å. A learned potential proposes how the ions follow a strain or a field, and directions in which it slides are pinned. That can leave one cell's modulus a fifth too high. The moduli are Voigt's averages, an upper bound. Neighbours are counted within 1.32 times the cation's usual distance to its three nearest anions, and their means are over the cations. The mean bond length averages each kind of bond's median. The formation energy is from the elements' crystals and molecules, whose runs had their own cutoff and k-meshes, with no correction. The electrons' responses are plain r²SCAN's. ε∞ and the Born charges are from our DFT code, by perturbation theory on a 3×3×3 mesh, and the ions' part of κ from its r²SCAN+rVV10 forces at one k-point. For the charges and the ions' part, our DFT code first relaxed each cell's atoms and volume again, in r²SCAN+rVV10. ε∞, the other values and any relaxed structure shown are of the cells as VASP had relaxed them. The spectrum is VASP's, of independent electrons on a 2×2×2 mesh, with the empty bands raised by HSE06's shift. Tauc's line is fitted where α is 30,000 to 200,000 per cm, and no gap is given where it ends well below the cells' lowest transitions. The index is at 633 nm, from our DFT code's ε∞, with that spectrum's dispersion.", "check_against_measurements": {"summary": "Against measurements on dense films and bulk glasses of oxides and oxynitrides, this method's mean error, and its root-mean-square error in a change, were: density 1% low and 5% (45 cases); Young's modulus 18% low and 21% (29 cases); index 1% high and 3% (34 cases); dielectric constant κ 3% low and 37% (76 cases); Tauc gap 13% low and 23% (31 cases, and 1 with no value). Over amorphous materials of all sorts, they were 1% high and 2% for 50 bond lengths, and 1% high and 13% for 53 coordination numbers. No formation energy or thermal conductivity was compared. Those cases had ε∞, the Born charges and the forces from VASP, so the index and κ with our DFT code's haven't been compared with measurements.", "properties": {"density": {"bar": "met", "least_change_taken_as_resolved": "12%"}, "Young's modulus": {"bar": "missed, with an error in a change of 21% (23% among films), against a bar of 11% and 64% for predicting no change", "least_change_taken_as_resolved": "26%"}, "refractive index": {"bar": "missed, with an error in a change of 4.1% among films, against a bar of 3.5% and 19% for predicting no change", "least_change_taken_as_resolved": "7%"}, "dielectric constant κ": {"bar": "missed, with an error in a change of 37% (45% among films), against a bar of 15% and 90% for predicting no change", "least_change_taken_as_resolved": "57%"}, "Tauc gap": {"bar": "missed, with an error in a change of 23%, against a bar of 9% and 39% for predicting no change", "least_change_taken_as_resolved": "26%"}, "mean bond length": {"bar": "missed, with an error in a change of 2.7% among films, against a bar of 2% and 22% for predicting no change", "least_change_taken_as_resolved": "4%"}, "mean coordination number": {"bar": "missed, with an error in a change of 13% (15% among films), against a bar of 10% and 69% for predicting no change", "least_change_taken_as_resolved": "17%"}}}, "known_limit": "In the comparison with measurements, five of nine films with much La or Zr had a calculated κ of 1.6 to 1.8 times the measured one, though two of LaLuO₃ had a third too little. So a rise in κ that comes from adding either may not be real.", "atoms_in_the_cell": {"Bi": 8, "Nb": 2, "O": 64, "Ta": 2, "Zr": 21}, "density_g_per_cm3": 6.719, "youngs_modulus_gpa": 123.234, "mean_coordination": 6.485, "mean_bond_length_angstrom": 2.187, "formation_energy_ev_per_atom": -3.087, "static_dielectric_constant": 28.41, "refractive_index": 2.326, "tauc_gap_ev": 4.077, "bulk_modulus_gpa": 117.038, "shear_modulus_gpa": 46.521, "electronic_dielectric_constant": 5.159, "hse06_gap_between_levels_at_gamma_ev": 4.297, "failures": [], "structure_from_the_learned_potential": {"cubic_cell_side_angstrom": 10.867, "positions_angstrom": {"Bi": [[4.727, 4.466, 5.82], [6.507, 1.276, 5.983], [2.989, 1.529, 6.391], [1.802, 3.755, 9.601], [9.576, 9.893, 0.12], [7.34, 7.291, 0.575], [7.664, 4.32, 3.144], [6.831, 7.103, 7.458]], "Nb": [[4.367, 9.442, 5.689], [9.839, 1.577, 4.45]], "O": [[10.863, 7.692, 10.72], [8.234, 0.708, 3.961], [8.756, 2.868, 7.821], [4.149, 4.235, 10.186], [6.078, 0.801, 9.307], [9.368, 0.645, 6.239], [2.027, 9.911, 9.626], [0.677, 8.545, 3.805], [10.558, 5.575, 6.935], [5.401, 2.825, 7.329], [8.861, 9.241, 1.995], [0.755, 4.025, 1.667], [7.175, 9.917, 7.615], [0.382, 0.638, 3.701], [8.669, 5.838, 4.959], [6.552, 2.654, 2.128], [4.153, 7.673, 1.287], [10.253, 2.429, 9.816], [6.181, 0.064, 2.085], [2.733, 8.653, 6.629], [10.778, 5.057, 9.606], [2.441, 5.051, 8.043], [1.137, 2.995, 7.679], [3.546, 0.468, 2.269], [2.245, 3.397, 4.831], [7.016, 3.024, 10.192], [3.627, 3.388, 2.284], [8.847, 8.12, 8.47], [3.64, 6.907, 9.826], [9.244, 4.032, 0.768], [1.473, 7.541, 8.667], [3.212, 1.739, 9.188], [8.753, 6.101, 10.39], [1.252, 1.36, 0.659], [3.725, 8.859, 3.672], [1.855, 6.104, 0.749], [4.581, 9.905, 10.618], [2.232, 9.513, 1.346], [8.114, 5.326, 7.995], [10.246, 10.516, 8.448], [10.737, 8.358, 6.803], [0.699, 5.581, 4.369], [7.419, 9.977, 10.528], [1.237, 0.497, 6.937], [4.611, 0.107, 6.941], [5.103, 7.654, 5.435], [5.973, 5.768, 1.397], [3.428, 5.827, 2.861], [9.636, 2.823, 3.071], [7.654, 3.239, 5.087], [5.182, 5.731, 7.538], [2.962, 10.754, 4.964], [8.722, 8.753, 4.956], [6.222, 8.365, 2.725], [10.423, 3.005, 5.739], [6.398, 7.791, 9.556], [9.659, 6.509, 2.419], [5.998, 10.143, 4.878], [5.036, 1.981, 4.453], [5.933, 5.348, 4.218], [8.891, 1.02, 0.905], [4.786, 1.699, 0.455], [4.891, 8.612, 7.805], [2.978, 5.902, 5.871]], "Ta": [[5.936, 9.721, 9.082], [4.797, 1.993, 2.55]], "Zr": [[3.402, 6.914, 7.733], [9.073, 9.55, 6.93], [10.341, 6.845, 8.59], [4.626, 9.542, 1.832], [10.154, 7.112, 4.238], [10.574, 5.754, 0.789], [10.421, 1.66, 7.8], [4.925, 6.987, 3.508], [8.714, 3.998, 9.622], [10.416, 2.385, 1.105], [1.347, 4.631, 6.272], [8.876, 4.359, 6.318], [6.898, 1.126, 0.408], [5.096, 2.684, 9.318], [4.04, 5.697, 0.695], [2.121, 7.996, 10.733], [1.27, 9.519, 7.759], [1.993, 4.504, 3.166], [2.901, 0.525, 10.845], [7.632, 9.722, 3.483], [1.844, 9.988, 3.363]]}}, "structure_relaxed_by_dft": {"cubic_cell_side_angstrom": 10.844, "positions_angstrom": {"Bi": [[4.696, 4.399, 5.766], [6.58, 1.337, 5.899], [3.015, 1.485, 6.533], [1.794, 3.737, 9.622], [9.551, 9.741, 10.702], [7.252, 7.366, 0.553], [7.65, 4.337, 3.091], [6.732, 7.133, 7.323]], "Nb": [[4.411, 9.409, 5.698], [9.826, 1.589, 4.444]], "O": [[0.022, 7.685, 10.767], [8.213, 0.709, 3.941], [8.708, 2.917, 7.813], [4.159, 4.221, 10.167], [6.103, 0.832, 9.254], [9.301, 0.664, 6.231], [1.986, 9.866, 9.583], [0.675, 8.563, 3.85], [10.581, 5.575, 6.907], [5.413, 2.804, 7.291], [8.717, 9.111, 1.829], [0.738, 3.997, 1.685], [7.131, 9.851, 7.537], [0.399, 0.656, 3.697], [8.597, 5.875, 4.999], [6.555, 2.659, 2.094], [4.141, 7.654, 1.235], [10.225, 2.455, 9.796], [6.15, 0.081, 2.062], [2.694, 8.591, 6.61], [10.77, 5.052, 9.632], [2.485, 4.964, 8.023], [1.145, 2.952, 7.689], [3.53, 0.486, 2.276], [2.275, 3.355, 4.83], [6.999, 3.05, 10.172], [3.648, 3.445, 2.214], [8.988, 8.355, 8.768], [3.626, 6.849, 9.799], [9.205, 4.028, 0.806], [1.427, 7.473, 8.65], [3.216, 1.725, 9.121], [8.754, 6.134, 10.449], [1.259, 1.367, 0.638], [3.731, 8.82, 3.659], [1.86, 6.063, 0.765], [4.535, 9.876, 10.541], [2.258, 9.491, 1.354], [8.273, 5.467, 8.029], [10.198, 10.564, 8.428], [10.607, 8.276, 6.776], [0.696, 5.531, 4.389], [7.324, 9.96, 10.449], [1.205, 0.451, 6.915], [4.608, 10.834, 7.1], [5.185, 7.623, 5.386], [5.917, 5.767, 1.534], [3.381, 5.847, 2.892], [9.608, 2.814, 3.068], [7.68, 3.222, 5.087], [5.203, 5.691, 7.499], [3.012, 10.717, 5.011], [8.694, 8.78, 4.922], [6.193, 8.372, 2.685], [10.412, 3.003, 5.741], [6.369, 7.825, 9.432], [9.683, 6.498, 2.518], [5.971, 10.145, 4.86], [5.049, 2.011, 4.411], [5.928, 5.303, 4.215], [8.872, 0.989, 0.867], [4.765, 1.686, 0.425], [4.887, 8.498, 7.681], [2.972, 5.88, 5.856]], "Ta": [[5.842, 9.749, 8.999], [4.792, 2.011, 2.508]], "Zr": [[3.363, 6.852, 7.722], [9.015, 9.565, 6.935], [10.227, 6.793, 8.622], [4.591, 9.522, 1.827], [10.16, 7.115, 4.356], [10.544, 5.76, 0.866], [10.376, 1.69, 7.791], [4.943, 6.939, 3.459], [8.694, 4.029, 9.637], [10.372, 2.346, 1.098], [1.365, 4.583, 6.269], [8.889, 4.402, 6.324], [6.913, 1.103, 0.392], [5.115, 2.697, 9.291], [4.018, 5.647, 0.725], [2.132, 7.962, 10.718], [1.241, 9.422, 7.711], [1.984, 4.474, 3.175], [2.877, 0.512, 10.792], [7.646, 9.699, 3.39], [1.879, 9.987, 3.391]]}}, "run_times": ["r²SCAN response to a field in our DFT code, 8 runs (96 to 102 atoms): 33 to 47 s each on one H100.", "r²SCAN+rVV10 relaxation in our DFT code, 4 runs (96 to 102 atoms): 49 to 242 s each on 8 vCPUs (AMD EPYC, Intel Xeon).", "r²SCAN+rVV10 force constants in our DFT code, along moves proposed by the learned potential PET-MAD-S 1.6, 4 runs (96 to 102 atoms): 185 to 226 s each on 8 vCPUs (AMD EPYC)."]}